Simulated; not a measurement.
{"material": "amorphous SiO₂/largely crystalline HfO₂ with an oxide layer of 75% Ti and 25% Hg", "family": "dipole layers between amorphous silica and largely crystalline hafnia", "design": {"dopant": "Ti", "codopant": "Hg", "share": 25}, "added_cations_1e14_per_cm2": {"Hg": 1.81, "Ti": 5.44}, "method": "Learned potentials made this structure. NEP89 quenched the two films, and PET-MAD relaxed them, and then, with every mass set to 25 u, melted the middle of the stack at 5000 K, held it at 3200 K for 4.5 ps, cooled it to 1400 K in 9 ps and then to 100 K, and relaxed it. r²SCAN at 500 eV (PAW, Γ point, dipole correction) then relaxed it for up to 12 steps, towards 0.12 eV/Å. Atoms tagged 0 stayed where the potentials put them, and those tagged 2 moved as one body. The undoped stacks' and crystalline oxides' values were calculated beforehand in the DFT code, with the same PAW files. A threshold shift is the vacuum step of a blank, which is the same stack with a layer of HfO₂, less this stack's.", "check_against_measurements": "This method missed its check: for six elements, differences between mean shifts were 0.32 V off, where 0.25 was allowed and predicting no change gives 0.44. That supports a large change's direction, and not its size. The other quantities are unchecked. No measured shift was compared for Hg. Measured with Ti alone, in other stacks: about +0.25 V for 1 nm of its oxide (Maeng et al., Applied Physics Letters 96, 082905, 2010).", "limits": "There is no silicon channel, gate metal or fixed charge, and the layer was put at the interface by hand. The potentials have no explicit long-range electrostatics. PET-MAD's energies favour large dipoles more than r²SCAN's do, so it probably exaggerates differences between layers. The slab's free faces can set its gap. The melt's height is fixed by an assumed volume for each oxide, which the added thickness mostly repeats.", "note": "This is one small glass. Its step scatters from glass to glass by 0.6 to 1.2 V, depending on the layer, so only the mean of many is a prediction. A state's shares are as the DFT code divides it among the atoms, and another division would give other shares.", "zero_of_the_shifts": "The blank only adds HfO₂ to HfO₂, which should shift nothing, yet its vacuum step lies 0.26 ± 0.05 V from that of the stack with no layer, for an unknown cause. So the zero of these shifts is unsure by about that much, and those from the blank were mostly more negative than the measured ones.", "threshold_shift_of_all_cells_V": {"mean": -0.39, "standard_error": 0.068, "cells": 112, "mean_from_the_stack_with_no_layer": -0.12}, "r2SCAN": {"vacuum_step_hafnia_less_silica_eV": -0.879, "slab_gap_eV": 3.347, "highest_filled_state_shares": {"Si": 0.0, "O": 0.95, "Hf": 0.05, "Ti": 0.0, "Hg": 0.0}, "lowest_empty_state_shares": {"Si": 0.0, "O": 0.22, "Hf": 0.05, "Ti": 0.73, "Hg": 0.0}, "threshold_shift_V": -0.747, "largest_force_left_eV_per_angstrom": 0.088, "dopants": {"Hg": {"effective_coordination_number": 2.1, "oxygen_bond_angstrom": 2.007, "share_of_its_oxygens_on_Si": 1.0, "share_of_its_oxygens_on_Hf": 0.25}, "Ti": {"effective_coordination_number": 4.1, "oxygen_bond_angstrom": 1.842, "share_of_its_oxygens_on_Si": 0.1, "share_of_its_oxygens_on_Hf": 0.71}}, "Si_O_Si_bridges": 44, "oxygens_on_one_Si": 8, "O_O_bonds": 0}, "structure_from_the_learned_potentials": {"cell_angstrom": [10.5, 10.5, 29.0], "elements": "Si Si O O Si O O Si O Si Si Si O O O O Si Si O O O O Si O O O O O Si O Si O O O O O Si O Si O Si O O O O O O O O O Si O Si Si Si Si O Si O O O O O Si Si O O O O O O Si O O O O O O Hf O O O O O Hf O O Hf O Hf O O Hf O O O Hf Hf O Hf Hf O O Hf O O O O Hf Hf O Hf Hf Hf O O O O Hf O O O O O O O Hf O Hf Hf O O Hf O O O O Hf Hf Hf O Hf O O Ti O O Ti O O O O O Ti O O Hg O Hg O O Ti O Ti O Ti", "tags": "1001111011100101110100101010010110101001110001111110100011100001001110101122122121122222211111211212222112122221212111122211111121222121212111221111111111111111111111", "positions_angstrom": [[8.171, 1.84, 14.809], [10.06, 7.42, 6.298], [2.42, 7.739, 7.436], [3.789, 7.918, 9.695], [9.044, 1.282, 11.769], [0.696, 3.486, 9.478], [9.182, 0.93, 15.701], [6.4, 3.985, 6.844], [5.678, 0.119, 10.578], [2.379, 10.184, 12.024], [6.152, 10.251, 14.67], [7.18, 6.887, 5.992], [9.618, 8.591, 7.35], [9.983, 6.147, 15.408], [2.889, 2.609, 8.36], [0.473, 9.429, 9.626], [0.559, 3.652, 11.098], [7.116, 5.15, 9.402], [6.654, 5.325, 5.902], [10.153, 4.942, 11.449], [2.307, 5.9, 5.641], [6.117, 7.909, 5.261], [5.069, 4.432, 11.208], [0.992, 3.598, 6.834], [4.156, 3.939, 9.996], [8.722, 7.001, 5.432], [9.86, 7.604, 11.14], [6.251, 1.048, 8.408], [8.091, 9.01, 7.714], [4.522, 5.972, 11.471], [3.432, 8.661, 8.286], [2.164, 0.564, 10.64], [2.324, 0.635, 13.314], [0.709, 1.144, 8.282], [6.599, 4.259, 10.696], [4.889, 4.062, 7.414], [9.133, 6.169, 11.269], [2.571, 5.163, 8.115], [4.986, 8.916, 5.886], [1.268, 9.03, 12.092], [1.522, 0.086, 9.207], [10.445, 8.975, 14.739], [0.806, 8.001, 5.394], [0.138, 6.085, 7.059], [6.625, 2.439, 6.263], [6.112, 10.187, 13.036], [7.968, 1.404, 10.536], [5.097, 7.558, 16.766], [9.486, 10.212, 11.725], [8.439, 5.93, 9.813], [5.017, 7.101, 10.382], [2.778, 10.134, 8.279], [10.464, 9.063, 11.13], [1.266, 2.675, 8.169], [3.678, 4.028, 8.48], [6.469, 0.862, 6.783], [4.704, 3.76, 12.636], [5.373, 9.584, 11.753], [6.673, 1.234, 15.132], [7.447, 4.266, 8.044], [7.717, 10.283, 6.727], [4.834, 8.659, 7.492], [3.55, 8.438, 5.199], [6.991, 0.424, 9.692], [1.484, 5.181, 6.889], [7.299, 7.582, 7.477], [1.928, 3.902, 11.932], [7.809, 9.578, 9.218], [10.288, 2.284, 11.565], [5.354, 0.035, 5.858], [1.622, 6.45, 13.608], [2.321, 7.546, 5.822], [10.258, 9.206, 17.668], [7.461, 9.501, 18.267], [3.518, 4.301, 23.75], [5.963, 7.795, 23.797], [10.173, 7.864, 19.871], [6.283, 6.043, 21.985], [7.4, 0.796, 22.265], [0.055, 6.128, 18.159], [3.562, 6.04, 21.789], [5.406, 4.462, 16.65], [2.627, 6.099, 18.275], [8.816, 9.543, 21.788], [7.4, 4.294, 22.271], [8.77, 7.796, 23.746], [3.516, 0.796, 23.74], [2.151, 7.792, 22.267], [5.958, 0.791, 23.79], [1.267, 4.511, 18.458], [8.153, 5.198, 17.765], [7.643, 0.753, 20.195], [9.075, 9.56, 19.533], [8.334, 3.385, 15.224], [8.764, 0.798, 23.742], [4.985, 9.738, 18.032], [1.194, 7.803, 18.471], [10.064, 6.043, 23.374], [7.632, 7.604, 19.908], [2.151, 4.295, 22.271], [4.816, 9.541, 23.369], [6.282, 2.546, 21.983], [1.036, 9.544, 21.987], [6.344, 4.075, 18.412], [2.442, 0.86, 20.145], [5.962, 4.29, 23.801], [4.621, 10.101, 15.191], [8.81, 2.549, 21.789], [4.813, 6.042, 23.377], [2.148, 0.795, 22.269], [3.561, 2.551, 21.79], [9.011, 5.961, 19.584], [7.403, 7.793, 22.27], [3.696, 2.486, 19.644], [1.032, 6.043, 21.98], [4.97, 0.78, 20.075], [5.145, 2.347, 18.161], [4.913, 8.018, 19.917], [9.025, 2.43, 19.722], [8.768, 4.301, 23.747], [3.564, 9.541, 21.784], [1.031, 2.544, 21.98], [7.188, 9.105, 15.12], [2.397, 7.863, 20.155], [2.408, 4.257, 20.152], [7.674, 2.41, 18.229], [3.731, 8.962, 16.52], [10.056, 0.809, 19.399], [10.063, 9.543, 23.376], [4.0, 6.053, 19.749], [0.713, 7.791, 23.797], [0.707, 0.795, 23.798], [4.813, 2.544, 23.376], [4.883, 4.199, 19.862], [0.711, 4.291, 23.797], [7.663, 4.342, 20.143], [3.52, 7.794, 23.739], [3.621, 9.731, 19.734], [10.062, 2.544, 23.374], [2.865, 4.949, 13.457], [1.991, 7.808, 16.183], [6.346, 0.781, 18.61], [6.287, 9.542, 21.977], [8.81, 6.046, 21.788], [6.173, 7.978, 18.62], [8.406, 1.61, 13.214], [8.098, 6.229, 12.487], [5.464, 5.961, 15.768], [5.862, 6.238, 9.283], [7.252, 5.96, 15.329], [2.478, 3.573, 14.836], [10.197, 4.11, 19.667], [5.918, 8.132, 11.262], [10.427, 10.202, 16.093], [2.505, 9.394, 18.071], [5.814, 6.139, 18.674], [3.682, 2.032, 12.958], [2.549, 2.91, 17.883], [7.769, 7.773, 13.713], [0.375, 3.622, 16.768], [3.807, 9.434, 12.005], [1.738, 2.601, 16.237], [4.325, 5.95, 14.41], [8.662, 5.031, 15.983], [1.41, 0.786, 16.099], [0.755, 7.327, 14.906]]}, "structure_after_r2SCAN": {"cell_angstrom": [10.5, 10.5, 29.0], "elements": "Si Si O O Si O O Si O Si Si Si O O O O Si Si O O O O Si O O O O O Si O Si O O O O O Si O Si O Si O O O O O O O O O Si O Si Si Si Si O Si O O O O O Si Si O O O O O O Si O O O O O O Hf O O O O O Hf O O Hf O Hf O O Hf O O O Hf Hf O Hf Hf O O Hf O O O O Hf Hf O Hf Hf Hf O O O O Hf O O O O O O O Hf O Hf Hf O O Hf O O O O Hf Hf Hf O Hf O O Ti O O Ti O O O O O Ti O O Hg O Hg O O Ti O Ti O Ti", "tags": "1001111011100101110100101010010110101001110001111110100011100001001110101122122121122222211111211212222112122221212111122211111121222121212111221111111111111111111111", "positions_angstrom": [[8.134, 1.677, 14.847], [10.06, 7.42, 6.298], [2.42, 7.739, 7.436], [3.79, 7.889, 9.676], [9.023, 1.24, 11.788], [0.697, 3.464, 9.485], [9.137, 0.743, 15.719], [6.4, 3.985, 6.844], [5.673, 0.097, 10.59], [2.383, 10.149, 12.016], [6.107, 10.1, 14.689], [7.18, 6.887, 5.992], [9.618, 8.591, 7.35], [9.97, 5.964, 15.475], [2.889, 2.609, 8.36], [0.481, 9.409, 9.62], [0.56, 3.602, 11.107], [7.122, 5.135, 9.408], [6.654, 5.325, 5.902], [10.197, 4.923, 11.438], [2.307, 5.9, 5.641], [6.117, 7.909, 5.261], [5.069, 4.418, 11.208], [0.992, 3.598, 6.834], [4.155, 3.939, 9.991], [8.722, 7.001, 5.432], [9.862, 7.578, 11.121], [6.251, 1.048, 8.408], [8.091, 9.01, 7.714], [4.542, 5.958, 11.461], [3.432, 8.661, 8.286], [2.15, 0.549, 10.647], [2.369, 0.588, 13.318], [0.709, 1.144, 8.282], [6.598, 4.24, 10.69], [4.889, 4.062, 7.414], [9.162, 6.134, 11.259], [2.571, 5.163, 8.115], [4.986, 8.916, 5.886], [1.258, 9.011, 12.096], [1.518, 0.081, 9.209], [10.442, 8.818, 14.778], [0.806, 8.001, 5.394], [0.138, 6.085, 7.059], [6.625, 2.439, 6.263], [6.074, 10.083, 13.057], [7.946, 1.388, 10.557], [5.082, 7.35, 16.795], [9.473, 10.176, 11.708], [8.457, 5.896, 9.81], [5.022, 7.075, 10.359], [2.778, 10.134, 8.279], [10.464, 9.038, 11.124], [1.266, 2.675, 8.169], [3.678, 4.028, 8.48], [6.469, 0.862, 6.783], [4.703, 3.718, 12.62], [5.365, 9.533, 11.741], [6.629, 1.083, 15.144], [7.447, 4.266, 8.044], [7.717, 10.283, 6.727], [4.834, 8.659, 7.492], [3.55, 8.438, 5.199], [6.978, 0.414, 9.7], [1.484, 5.181, 6.889], [7.299, 7.582, 7.477], [1.936, 3.797, 11.939], [7.802, 9.575, 9.214], [10.252, 2.258, 11.575], [5.354, 0.035, 5.858], [1.586, 6.323, 13.61], [2.321, 7.546, 5.822], [10.204, 9.021, 17.701], [7.391, 9.265, 18.322], [3.425, 4.066, 23.792], [5.871, 7.56, 23.839], [10.086, 7.656, 19.904], [6.19, 5.808, 22.027], [7.307, 0.561, 22.307], [-0.017, 5.909, 18.216], [3.47, 5.805, 21.831], [5.378, 4.26, 16.652], [2.562, 5.872, 18.31], [8.724, 9.308, 21.83], [7.308, 4.06, 22.313], [8.678, 7.561, 23.788], [3.424, 0.561, 23.782], [2.059, 7.558, 22.309], [5.866, 0.556, 23.832], [1.195, 4.294, 18.489], [8.076, 5.009, 17.803], [7.562, 0.531, 20.233], [9.001, 9.352, 19.58], [8.296, 3.214, 15.292], [8.672, 0.563, 23.784], [4.915, 9.511, 18.075], [1.11, 7.588, 18.512], [9.972, 5.808, 23.416], [7.543, 7.364, 19.97], [2.059, 4.06, 22.313], [4.724, 9.306, 23.411], [6.189, 2.311, 22.025], [0.944, 9.309, 22.029], [6.26, 3.847, 18.441], [2.36, 0.628, 20.174], [5.869, 4.056, 23.843], [4.59, 9.897, 15.228], [8.718, 2.314, 21.831], [4.721, 5.807, 23.419], [2.056, 0.56, 22.311], [3.469, 2.316, 21.832], [8.936, 5.729, 19.63], [7.31, 7.558, 22.312], [3.613, 2.259, 19.682], [0.94, 5.808, 22.022], [4.889, 0.552, 20.114], [5.064, 2.122, 18.2], [4.822, 7.785, 19.965], [8.934, 2.209, 19.767], [8.676, 4.066, 23.789], [3.472, 9.306, 21.826], [0.939, 2.309, 22.022], [7.155, 8.962, 15.13], [2.304, 7.636, 20.193], [2.325, 4.026, 20.187], [7.595, 2.185, 18.263], [3.708, 8.739, 16.554], [9.981, 0.596, 19.461], [9.971, 9.308, 23.418], [3.913, 5.82, 19.797], [0.621, 7.556, 23.839], [0.615, 0.56, 23.84], [4.721, 2.309, 23.418], [4.802, 3.97, 19.894], [0.619, 4.056, 23.839], [7.579, 4.111, 20.172], [3.428, 7.559, 23.781], [3.536, 9.505, 19.775], [9.97, 2.309, 23.416], [2.824, 4.824, 13.503], [1.98, 7.567, 16.198], [6.264, 0.555, 18.658], [6.195, 9.307, 22.019], [8.718, 5.811, 21.83], [6.104, 7.739, 18.688], [8.391, 1.514, 13.245], [8.133, 6.158, 12.482], [5.462, 5.77, 15.79], [5.876, 6.223, 9.26], [7.244, 5.805, 15.324], [2.439, 3.439, 14.859], [10.115, 3.877, 19.686], [5.935, 8.105, 11.222], [10.397, 10.027, 16.141], [2.45, 9.14, 18.094], [5.724, 5.909, 18.716], [3.723, 1.979, 12.948], [2.493, 2.711, 17.9], [7.755, 7.652, 13.733], [0.33, 3.44, 16.775], [3.795, 9.375, 11.964], [1.698, 2.432, 16.253], [4.301, 5.801, 14.442], [8.62, 4.866, 16.036], [1.38, 0.613, 16.132], [0.721, 7.156, 14.943]]}, "run_times": ["melt and quench of 2 cells with the learned potential PET-MAD, 64 runs (166 atoms): 3,304 to 5,383 s each on 4 vCPUs (AMD EPYC, Intel Xeon).", "r²SCAN relaxation, 123 runs (166 atoms): 114 to 1,283 s each on 16 vCPUs (AMD EPYC, Intel Xeon).", "HSE06 single point, 4 runs (166 atoms): 434 to 530 s each on 16 vCPUs (AMD EPYC)."]}